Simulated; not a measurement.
{"formula": "La3U2Tc4", "space_group": "C2/m", "property": "optical response and colour of a metal", "method": {"name": "r²SCAN", "program": "dft", "known_error": "In our tests on 21 metals, its reflectance near 633 nm missed the measured one by 4 percentage points in the median, but by 19 to 28 in copper, TiN and AuAl₂, and in an earlier test by 38 in VN."}, "notes": ["The spectrum is that of independent particles, without local fields or spin–orbit coupling. The free electrons' damping isn't calculated, but taken as 0.1 eV. The transitions between bands are smeared by 0.1 eV, and their lifetimes, which would smooth peaks and dips, are left out.", "A reflectance is a flat surface's at normal incidence, and the colour is that of its mirror reflection in daylight. They and ε are means over polarisations. The film is free-standing and has that mean ε, and the sunlight is AM1.5G. The sphere is far smaller than the wavelength, and a value for a range is a mean over photon energy.", "The lowest plasmon is taken as the first energy at which ε₁ rises through zero with an ε₂ under 2, or under 5 if that zero is sharp. The strongest peak of energy loss can lie far higher. Over 8 eV ε₁ often grazes zero, so the plasmon can be many eV wide, and another zero could have counted. Its energy hasn't been tested against measurement.", "The remaining notes are on the crystal's structure and ground state.", "DFT can miss strong correlation in the 5f bands of uranium, so the real states at the Fermi level may be quite different."], "structure": {"cell": {"a": 11.693, "b": 4.202, "c": 9.14, "beta": 103.56}, "sites": [["La", "2a", 0, 0, 0], ["La", "4i", 0.3756, 0, 0.6173], ["U", "4i", 0.3256, 0, 0.2225], ["Tc", "4i", 0.0915, 0, 0.645], ["Tc", "4i", 0.2642, 0, 0.9031]], "relaxed_in": "r²SCAN", "starting_structure": "a calculated one from the Alexandria database"}, "values": {"unscreened_plasma_energy_of_free_electrons_eV": 2.05, "least_unscreened_plasma_energy_over_polarisations_eV": 1.71, "polarisation_of_plasmon_and_onset": "in the direction in which the crystal conducts best", "lowest_plasmon_eV": 14.67, "interband_onset_eV": null, "reflectance_percent": {"450 nm": 55, "550 nm": 55, "633 nm": 58, "650 nm": 59}, "permittivity_at_633_nm": {"ε1": -1.0, "ε2": 27}, "interband_ε2": {"0.5 eV": 83, "0.75 eV": 60, "1 eV": 52, "1.25 eV": 44, "1.5 eV": 39, "2 eV": 26, "3 eV": 20, "5 eV": 11}, "plasmonic_quality_−ε1/ε2_at_633_nm": 0.04, "colour_CIELAB": {"L*": 80, "a*": 1, "b*": 1, "C*": 2}, "sunlight_absorbed_by_an_opaque_piece_percent": 40, "daylight_through_a_10_nm_film_percent": 18, "width_of_hyperbolic_range_eV": 0.0, "absorption_of_a_small_sphere_in_water_um2_per_um3": {"400 to 700 nm": 11, "700 to 1350 nm": 3.6}, "mean_interband_ε2_from_800_to_2500_nm": 53}, "ground_state": {"method": "r²SCAN", "program": "dft", "energy_above_hull_meV_per_atom": 54, "magnetic_order": "none"}, "notes_on_the_results": {"notes": ["The free electrons' plasma energy is 2.05 eV (2.4 along b, 2.0 at 52° from a and 1.7 at 38° from c). The plasmon is given for light polarised in the direction in which the crystal conducts best. That polarisation's ε₁ first rises through zero at 0.23 eV, but with an ε₂ of 201 that is too damped to count as a plasmon. The lowest zero that is sharp, or has little loss, is the plasmon at 14.67 eV.", "For light polarised in the direction in which the crystal conducts best, the ε₂ of the transitions between bands is already over 1 at 0.3 eV, the lowest energy that is looked at, so no onset is given. A clear window, in which it stays under 1 just above the plasmon, is looked for only where the plasmon lies under 5 eV.", "At 633 nm, by axis, ε is −7.1 + 28i at 30° from c, 1.4 + 33i along b and 2.7 + 19i at 16° from a. Depending on the polarisation, the reflectance runs from 51 to 64%, a contrast of 13 points.", "The absorption of a small sphere of it in water has no strong, clear peak between 0.5 and 5 eV, but rises to 51 μm² per μm³ by 5 eV. The sphere's plasmon needs ε₁ near −3.5 and a small ε₂.", "From 1.42 eV to 3.58 eV, ε₁ is negative for one polarisation and positive for another, and that is the widest of several such stretches. But to count as hyperbolic it has to be larger in size than ε₂ in both, and no such range is 0.05 eV wide. Within that stretch it comes nearest at 2.11 eV, where ε is −4.5 + 24i at 32° from c and 3.2 + 17i at 18° from a.", "Correlation, which makes the electrons of a narrow f band heavier, is left out, so the real plasma energies are probably lower. r²SCAN misplaces the f levels of La and uranium, so the transitions from or to them are unreliable."]}, "run_times": {"this_property": ["r²SCAN single point with independent-particle optics (9 atoms, 300 k-points, 202 bands, k·p interpolation between the k-points): 4.2 min on 4 vCPUs (Intel Xeon)."]}}